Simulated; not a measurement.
{"formula": "HfZr2NiPd3As4", "space_group": "Pm", "property": "Bader charges", "method": {"name": "r²SCAN, with Bader's analysis of the density", "program": "our DFT code", "known_error": "In our tests on over 100 crystals, our DFT code's and VASP's mean charges of an element differed by 0.01 e in the median, and by about 0.3 e at most, in perchlorates, where our DFT code's match a calculation with all the electrons."}, "notes": ["Sites are numbered by element in the order of the structure's list, and are given only where an element's atoms differ by 0.05 e or more.", "A Bader charge is not an oxidation state: in a salt it's usually smaller, and in an alloy it also counts how the atoms share the space.", "Our own script averages the atoms' charges, and gives any maximum of the density on a bond between two like atoms of a non-metal or metalloid to those atoms.", "Electrons between the atoms, as in an electride, count as an atom's unless the density has a maximum there.", "The values leave out spin–orbit coupling."], "values": {"mean_charges_e": {"Hf": 1.79, "Zr": 1.64, "Ni": -0.17, "Pd": -0.47, "As": -0.87}, "charges_of_unlike_sites_e": {"Pd1": -0.5, "Pd2": -0.49, "Pd3": -0.43, "As1": -0.88, "As2": -1.14, "As3": -0.76, "As4": -0.69}, "mean_basin_volumes_Å3": {"Hf": 13.9, "Zr": 13.9, "Ni": 13.2, "Pd": 18.5, "As": 21.1}}, "structure": {"cell": {"a": 6.599, "b": 3.886, "c": 7.593, "beta": 90.32}, "sites": [["Hf", "1a", 0, 0, 0], ["Zr", "1b", 0.0739, 0.5, 0.6212], ["Zr", "1b", 0.5694, 0.5, 0.4896], ["Ni", "1a", 0.9058, 0, 0.3648], ["Pd", "1a", 0.3897, 0, 0.7536], ["Pd", "1b", 0.1625, 0.5, 0.2478], ["Pd", "1b", 0.6904, 0.5, 0.8779], ["As", "1a", 0.2878, 0, 0.4278], ["As", "1a", 0.7893, 0, 0.6702], ["As", "1b", 0.287, 0.5, 0.9389], ["As", "1b", 0.7748, 0.5, 0.1971]], "relaxed_in": "r²SCAN", "starting_structure": "a calculated one from the Open Quantum Materials Database"}, "ground_state": {"method": "r²SCAN", "program": "our DFT code", "energy_above_hull_meV_per_atom": 18, "magnetic_order": "none"}, "run_times": {"this_property": ["Our DFT code, r²SCAN single point with Bader charges (11 atoms, 450 k-points): 40 s on 16 vCPUs (AMD EPYC)."]}}